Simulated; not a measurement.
{"formula": "BaTiO3", "space_group": "R3m", "property": "point defect", "of": {"defect": "Ni on Ti's site"}, "method": {"name": "r²SCAN supercell at one k-point, searched from several starting structures in PBEsol, relaxed in VASP, given its energies by single points in our DFT code, corrected for its size, and set against HSE06's band edges, with VASP's changes of energy in a larger supercell of 130 atoms", "program": "VASP 6.6.1 for the supercells' structures, with our DFT code for their energies, our DFT code for the band edges and the permittivity, and pydefect 0.10.1 for the correction", "known_error": "Twenty-nine levels of Ti to Cu, nearly all in tetrahedral semiconductors, were 0.2 eV from measured ones on average, but both in gaps of over 3.5 eV were 0.8 too high; formation energies were 0.5 eV off for Schottky and Frenkel pairs, nearly all in halides, and a like calculation of neutral oxygen vacancies was 0.8 eV off; those tests had no larger supercell. All those tests but the oxygen vacancies' had VASP's energies for the supercells, and not our DFT code's. The cells weren't relaxed again in our DFT code, which would usually change the energies only slightly."}, "notes": ["Charges from +4 to −4 were calculated, in a supercell of 60 atoms whose images lie 9.8 Å apart. There, at one mean-value k-point, away from Γ, VASP relaxed 64 defect structures with PBEsol, and then, with r²SCAN, the best at each charge that the defect held. A relaxation stops, often at its first step in the second functional, once it is predicted to gain under 4 meV more in the first or 8 meV in the second, and that gain is counted. One that runs out of steps may have up to 50 meV left. The size correction (after Kumagai and Oba) uses a static permittivity of 24 to 46 by axis.", "Where Ni has a partly filled d or f shell, its levels are less sure, since r²SCAN misplaces such a shell.", "Only the nearest neighbours are listed, so longer bonds may be left out. In such a compound of Ti, HSE06's gap may be too wide as well as too narrow, and the levels' depths err with it. The edges' error also passes into the formation energies of charged states, and of those with a shallow or localised carrier.", "The remaining notes are on the crystal's structure and ground state.", "The gap in r²SCAN is typically 20 to 30% too narrow, by our tests."], "structure": {"cell": {"a": 5.68, "c": 6.994}, "sites": [["Ba", "3a", 0, 0, 0], ["Ti", "3a", 0, 0, 0.4865], ["O", "9b", 0.1635, 0.8365, 0.3496]], "relaxed_in": "r²SCAN", "starting_structure": "a measured one from the Crystallography Open Database"}, "values": {"host_band_gap_eV": 3.96, "stable_charges": null, "transition_levels": [{"charges": "+2/0", "above_valence_band_eV": null, "below_conduction_band_eV": null}, {"charges": "0/-2", "above_valence_band_eV": null, "below_conduction_band_eV": null}], "formation_energy_with_fermi_level_at_valence_band_top_eV": {"+2": 0.18, "0": null, "-1": 2.9, "-2": 4.12, "-4": 12.51}, "formation_energy_with_fermi_level_in_mid_gap_eV": 0.15, "growth_for_these_energies": {"favours_the_defect": "most", "chemical_potentials_from_elements_at_0_K_eV": {"Ni": -0.84, "Ti": -8.09}, "in_equilibrium_with": ["solid BaNiO₃ from the Materials Project"]}, "unpaired_electrons": {"+2": 0, "0": 0, "-2": 2}}, "ground_state": {"method": "r²SCAN", "program": "our DFT code", "energy_above_hull_meV_per_atom": 0, "magnetic_order": "none"}, "notes_on_the_results": {"notes": ["Aligned by the mean electrostatic potential, HSE06's valence-band top lies 0.71 eV below r²SCAN's, and its conduction-band bottom 0.42 eV above r²SCAN's, whose gap is 2.82 eV with the supercell's settings. Unless it is said below, a deep level stays put while those edges move, so its depth changes by that edge's shift.", "The formation energies and levels are from single points in our DFT code with r²SCAN, at the same k-point, on the structures that VASP relaxed: the perfect cell's and the defect's at charges of +3, +2, +1, 0, −1, −2 and −4. The elements' energies are our DFT code's too, as the chemical potentials are. The structures, the spins, the orbitals that decide which states count, the changes in the larger supercell and the relaxation that follows a capture are VASP's. So are r²SCAN's own gap and band edges above. Any other structure's energy is VASP's, plus the two codes' difference at the nearest of those charges.", "With r²SCAN, VASP also relaxed the states that are stable or nearly so in a larger supercell, of 130 atoms whose images lie 12.7 Å apart, and corrected them likewise. That changed their energies by +0.31 eV at +2, +0.03 eV at +1, −0.03 eV at 0, +0.05 eV at −1 and +0.19 eV at −2. The results include those changes, while the structures, the relaxation that follows a capture and the energy of any state that wasn't run there are the first cell's. Counting from the valence-band top, the first cell alone gave (+2/0) at 0.82 eV; (0/−2) at 1.20 eV. Not all of that is settled. A still larger cell might move (+2/0), (0/−2) and the formation energy by up to as much again, either way.", "Not every state passed its checks in the larger supercell: at a charge of +3, a carrier spread further into the band's own states there. So that cell gives no settled energy at a charge of +3. Any figure for that charge is only rough, and takes its change from the nearest states that passed, as +0.31 eV at +3.", "The structure changes from the first supercell to the larger, by about 0.3 Å at a charge of +2. So the energy at such a charge is that of the new form, while any structure that is described for it is the first cell's, which a larger crystal may not have.", "At a charge of −2, with two unpaired electrons and 81% of the atoms' spin on one Ni, it has 6 O at 2.11 Å, where Ti had 6 O at 1.87 to 2.16 Å. At a charge of 0, it has 6 O at 1.89 to 2.04 Å, where Ti had 6 O at 1.87 to 2.16 Å. At a charge of +2, it has 6 O at 1.85 to 2.06 Å, where Ti had 6 O at 1.87 to 2.16 Å, and 2 O atoms have moved 0.7 Å towards the defect's site.", "No figures are given for its capture of an electron at a charge of 0, since this study doesn't settle them.", "This method gives each carrier all of its band edge's move from r²SCAN to HSE06, or none of it, though a carrier may really take a part. Carriers that several atoms near the defect share, or that spread widely only in the larger supercell, are given none, which may leave the calculated state too low at a charge of +3, +2, +1, 0 and −1. Carriers in a wide orbital are given all of it, which raises the calculated state by 0.7 eV at a charge of +3, and may be too much. So the energy at a charge of +3, +1 or 0 turns on that, and isn't settled. That leaves the list of stable charges and the levels (+2/0) and (0/−2) unsettled.", "These further numbers aren't settled. A state at a charge of −3 isn't counted, since some of the charge is in a band. If it is counted, then by r²SCAN's own states, at +4, +3, +2, +1, 0, −1, −2, −3 and −4, (−2/−3) lies 0.14 eV below the conduction-band bottom. A carrier in a wide orbital is counted from its band edge there, and moves with it from r²SCAN to HSE06. The energy of so spread an electron depends on the cell. At its one k-point, the perfect crystal's lowest empty level lies 0.00 eV above the conduction-band bottom.", "These numbers aren't settled, and are only for information. The charges that came out stable are +2, 0 and −2. With the Fermi level at the valence-band top, the formation energy came out at 0.27 eV at a charge of +3, 1.21 eV at +1 and 1.49 eV at 0. Counted from the valence-band top, the runs put the level (+2/0) at 0.65 eV and the level (0/−2) at 1.31 eV.", "O₂ is taken as no richer than at 1000 K and 1 bar, and all else is at 0 K. With the Fermi level less than 1.90 eV below the conduction-band bottom its energy is below zero, so it would form until it had pushed the Fermi level back."]}, "run_times": {"this_property": ["Our DFT code, r²SCAN single point, 10 runs: from 6 s (5 atoms, 128 k-points) to 60 s (60 atoms, 1 k-point, spin-polarised, charged cell) on 4 vCPUs, summing to 5.2 min.", "Our DFT code, HSE06 single point with band energies (5 atoms, 128 k-points, bands at 2 k-points): 14 s on 16 vCPUs (AMD EPYC).", "Our DFT code, r²SCAN single point with band energies (5 atoms, 250 k-points, bands at 4 k-points): 6 s on 4 vCPUs (AMD EPYC).", "Our DFT code, r²SCAN DFPT Γ-point phonons, permittivity and Born charges with their ground state (5 atoms, 128 k-points, 128-point k-mesh for the density and further k-points of its own for the field's response): 19 s on 4 vCPUs (AMD EPYC).", "pydefect, finite-size charge corrections, 70 runs: 2 to 3 s each on 4 vCPUs, summing to 2.5 min.", "Its runs, timed or not, include those on the perfect crystal, and any on an element, but not those behind its hull of competing phases."]}}